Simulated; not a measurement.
{"formula": "K2ZrGe2O7", "space_group": "C2/c", "property": "electronic permittivity and Born charges", "method": {"name": "HSE06 perturbation theory, with the ions held, on the structure from r²SCAN", "program": "dft", "known_error": "In our tests of HSE06 on 19 crystals without moments, the electronic permittivity was typically 2% from the measured one, and at worst 35% too low."}, "notes": ["The indices and the reflectance, at normal incidence, hold well below the gap and above the vibrations, and the polarisability is by Clausius and Mossotti's relation. A single permittivity is a mean over directions, and the single index and the reflectance follow from the mean electronic permittivity. The principal indices are listed lowest first, and the birefringence is their spread.", "Tensors have x along a and y in the plane of a and b, and a Born tensor is that of the atom at its site's listed position, with a row for each direction of the field. An element's sites are numbered in the structure's order.", "The structure's stability wasn't tested in HSE06.", "The remaining notes are on the crystal's structure and ground state.", "The gap in r²SCAN is typically 20 to 30% too narrow, by our tests."], "caution": "Some of these results are doubtful; see the notes after them.", "values": {"electronic_permittivity": 3.07, "refractive_index": 1.75, "principal_refractive_indices": [1.711, 1.771, 1.776], "birefringence": 0.065, "reflectance_below_the_gap": 0.075, "electronic_polarisability_Å3_per_formula_unit": 16.9, "electronic_permittivity_tensor": [[3.14, 0, 0], [0, 3.15, 0], [0, 0, 2.93]], "born_charges_e": [{"site": "K", "mean": 1.21, "tensor": [[1.17, -0.02, -0.03], [-0.01, 1.2, 0.03], [-0.04, 0.01, 1.26]]}, {"site": "Zr", "mean": 5.45, "tensor": [[5.86, 0.03, -0.32], [0.38, 5.9, -0.85], [0.12, 0.52, 4.59]]}, {"site": "Ge", "mean": 3.5, "tensor": [[3.58, -0.14, 0.12], [0.04, 3.5, -0.39], [-0.07, 0.43, 3.42]]}, {"site": "O1", "mean": -1.98, "tensor": [[-1.33, 0, 0.07], [0, -1.49, 0], [0.15, 0, -3.11]]}, {"site": "O2", "mean": -2.1, "tensor": [[-1.88, 0.71, -0.47], [0.7, -2.46, 0.68], [-0.38, 0.57, -1.96]]}, {"site": "O3", "mean": -2.17, "tensor": [[-3.21, 0.15, 0.93], [0.09, -1.5, -0.12], [0.82, -0.12, -1.79]]}, {"site": "O4", "mean": -2.18, "tensor": [[-1.93, 1.0, -0.43], [0.96, -2.95, 0.67], [-0.47, 0.78, -1.66]]}]}, "structure": {"cell": {"a": 9.992, "b": 5.56, "c": 12.964, "beta": 105.21}, "sites": [["K", "8f", 0.1502, 0.2088, 0.6795], ["Zr", "4c", 0.25, 0.25, 0], ["Ge", "8f", 0.0363, 0.2811, 0.3781], ["O", "4e", 0, 0.1391, 0.25], ["O", "8f", 0.1221, 0.4488, 0.8716], ["O", "8f", 0.1268, 0.3404, 0.1022], ["O", "8f", 0.1319, 0.0599, 0.4587]], "relaxed_in": "r²SCAN", "starting_structure": "a measured one from the Crystallography Open Database"}, "ground_state": {"method": "r²SCAN", "program": "dft", "energy_above_hull_meV_per_atom": 0, "magnetic_order": "none"}, "notes_on_the_results": {"notes": ["Those differ slightly, which adds to the error of any difference between the runs, and can by itself fail a check.", "The field's k-mesh was a little too coarse. So HSE06's response is corrected by two thirds of the change that r²SCAN shows from that mesh to a converged one, since HSE06's electronic permittivity changed by about that share in our tests. Uncorrected, the mean electronic permittivity is 3.06."]}, "run_times": {"this_property": ["HSE06 single point (24 atoms, 9 k-points): 11 s on 16 vCPUs (AMD EPYC).", "HSE06 DFPT permittivity and Born charges with their ground state (24 atoms, 9 k-points): 9.4 min on 16 vCPUs (AMD EPYC).", "r²SCAN DFPT permittivity and Born charges with their ground state (24 atoms, 9 k-points): 48 s on 16 vCPUs (AMD EPYC).", "r²SCAN DFPT permittivity and Born charges with their ground state (24 atoms, 32 k-points, further k-points of its own for the field's response): 30 s on 16 vCPUs (Intel Xeon).", "Together these used 2.9 vCPU-hours."]}}